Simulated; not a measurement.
{"formula": "PN2H", "space_group": "P2_12_12_1", "property": "Seebeck coefficient against doping and temperature", "of": {"carriers": "holes"}, "method": {"name": "Boltzmann equation at a constant relaxation time, on r²SCAN's bands with spin–orbit coupling", "program": "The DFT code and BoltzTraP2 26.3.1", "known_error": "In our only tests with gaps over 1 eV in r²SCAN, on three oxides and TiCoSb, whose gaps reach 2.2 eV, it fell short of all 14 measured coefficients, typically by a third."}, "notes": ["BoltzTraP2 interpolated the bands from 138 k-points that symmetry leaves distinct, and misses further points near the edges by about 1 meV.", "Each mass is that of one parabolic band with as many holes and the same conductivity or Seebeck coefficient.", "The values without an axis are for grains of all orientations side by side.", "While one sign of carrier conducts, the coefficient depends on how the relaxation time changes with energy, and not on its length. The second set of values has scattering in proportion to the density of states, which in doped crystals missed measurements by more, nearly always falling short, and sometimes had the wrong sign.", "Doping only moves the Fermi level in the static crystal's bands, which is crude at 10²¹ per cm³. Phonon drag and polarons are left out, and whether the crystal can be so doped or so heated isn't calculated.", "The remaining notes are on the crystal's structure and ground state.", "The gap in r²SCAN is typically 20 to 30% too narrow, by our tests."], "caution": "Some of these results are doubtful; see the notes after them.", "structure": {"cell": {"a": 4.682, "b": 4.697, "c": 7.045}, "sites": [["P", "4a", 0.0191, 0.2395, 0.3849], ["N", "4a", 0.1473, 0.4827, 0.2359], ["N", "4a", 0.2134, 0.8986, 0.9894], ["H", "4a", 0.1467, 0.5492, 0.6944]], "relaxed_in": "r²SCAN", "starting_structure": "a calculated one from the Materials Project"}, "values": {"net_doping_per_cm3": [1e+18, 1e+19, 1e+20, 1e+21], "seebeck_coefficient_microvolt_per_K": {"300 K": [542, 346, 162, 46], "600 K": [636, 438, 246, 94], "900 K": [702, 504, 309, 143]}, "seebeck_coefficient_with_scattering_by_density_of_states_microvolt_per_K": {"300 K": [488, 293, 118, 12], "600 K": [577, 379, 188, 30], "900 K": [631, 432, 237, 61]}, "seebeck_coefficient_by_axis_microvolt_per_K": {"a": {"300 K": [549, 353, 169, 53], "600 K": [649, 451, 259, 107], "900 K": [717, 519, 324, 156]}, "b": {"300 K": [540, 344, 160, 39], "600 K": [631, 434, 241, 90], "900 K": [700, 502, 308, 149]}, "c": {"300 K": [540, 343, 160, 44], "600 K": [632, 434, 242, 89], "900 K": [694, 496, 301, 133]}}, "conductivity_over_relaxation_time_1e18_per_ohm_m_s": {"300 K": [0.02, 0.2, 1.9, 15], "600 K": [0.017, 0.17, 1.7, 13], "900 K": [0.014, 0.14, 1.4, 11]}, "conductivity_over_relaxation_time_by_axis_1e18_per_ohm_m_s": {"a": {"300 K": [0.014, 0.14, 1.4, 13], "600 K": [0.013, 0.13, 1.3, 12], "900 K": [0.012, 0.12, 1.2, 10]}, "b": {"300 K": [0.014, 0.14, 1.3, 9.8], "600 K": [0.012, 0.12, 1.2, 8.7], "900 K": [0.0097, 0.097, 0.94, 7.4]}, "c": {"300 K": [0.031, 0.31, 3.0, 22], "600 K": [0.027, 0.27, 2.6, 20], "900 K": [0.022, 0.21, 2.1, 16]}}, "fermi_level_below_the_valence_band_top_eV": {"300 K": [-0.1, -0.04, 0.04, 0.21], "600 K": [-0.26, -0.14, -0.01, 0.19], "900 K": [-0.44, -0.26, -0.08, 0.15]}, "conductivity_mass_in_electron_masses": {"300 K": [1.4, 1.4, 1.5, 1.9], "600 K": [1.6, 1.6, 1.7, 2.1], "900 K": [2.0, 2.0, 2.0, 2.5]}, "seebeck_mass_in_electron_masses": {"300 K": [1.5, 1.5, 1.5, 1.5], "600 K": [1.5, 1.5, 1.5, 1.7], "900 K": [1.7, 1.7, 1.7, 1.9]}, "highest_power_factor_over_relaxation_time_1e10_W_per_m_K2_s": {"300 K": 5.1, "600 K": 13, "900 K": 23}, "doping_at_that_power_factor_per_cm3": {"300 K": 1e+20, "600 K": 4e+20, "900 K": 1e+21}, "seebeck_coefficient_at_that_power_factor_microvolt_per_K": {"300 K": 138, "600 K": 145, "900 K": 143}, "gap_of_these_bands_eV": 5.4}, "ground_state": {"method": "r²SCAN", "program": "dft", "energy_above_hull_meV_per_atom": 0, "magnetic_order": "none"}, "notes_on_the_results": {"notes": ["The bands have a gap of 5.40 eV, against a gap of 5.40 eV without spin–orbit coupling.", "Within 0.3 eV of their top, the valence bands have maxima at Γ (one valley).", "The highest power factor is sought among the dopings of 10¹⁷ to 10²¹ per cm³ that give the coefficient the carriers' own sign, and leave the Fermi level within 0.5 eV of the gap. At 900 K it is still rising at one of those limits."]}, "run_times": {"this_property": ["r²SCAN+SOC single point with band energies, 3 runs (16 atoms, 72 k-points): from 12 s (bands at 34 k-points) to 14 s (bands at 70 k-points) on 16 vCPUs (AMD EPYC), summing to 39 s.", "BoltzTraP2, band interpolation and Boltzmann transport (16 atoms, 16 bands, 138 irreducible k-points): 7 s on 4 vCPUs (Intel Xeon).", "BoltzTraP2, band interpolation and search for valleys (16 atoms, 16 bands, 138 irreducible k-points): 2 s on 4 vCPUs (Intel Xeon).", "Together these used 11 vCPU-minutes."]}}